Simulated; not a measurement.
{"formula": "Er2Rh3Si", "space_group": "R-3m", "property": "optical response and colour of a metal", "method": {"name": "r²SCAN", "program": "our DFT code", "known_error": "In our tests on 21 metals, its reflectance near 633 nm missed the measured one by 4 percentage points in the median, but by 19 to 28 in copper, TiN and AuAl₂, and in an earlier test by 38 in VN."}, "notes": ["The spectrum is that of independent particles, without local fields or spin–orbit coupling. The free electrons' damping isn't calculated, but taken as 0.1 eV. The transitions between bands are smeared by 0.1 eV, and their lifetimes, which would smooth peaks and dips, are left out.", "A reflectance is a flat surface's at normal incidence, and the colour is that of its mirror reflection in daylight. They and ε are means over polarisations. The film is free-standing and has that mean ε, and the sunlight is AM1.5G. The sphere is far smaller than the wavelength, and a value for a range is a mean over photon energy.", "The 4f electrons of Er are held in the core, so every transition from or to them is missing.", "The lowest plasmon is taken as the first energy at which ε₁ rises through zero with an ε₂ under 2, or under 5 if that zero is sharp. The strongest peak of energy loss can lie far higher. Over 8 eV ε₁ often grazes zero, so the plasmon can be many eV wide, and another zero could have counted. Its energy hasn't been tested against measurement.", "The remaining notes are on the crystal's structure and ground state.", "Er is calculated as trivalent, with its 4f electrons held in the core, so their moment and levels are left out. Its PAW file is pslibrary's, regenerated with an added f projector that was set by agreement with VASP."], "values": {"unscreened_plasma_energy_of_free_electrons_eV": 4.52, "least_unscreened_plasma_energy_over_polarisations_eV": 3.53, "polarisation_of_plasmon_and_onset": "along c", "lowest_plasmon_eV": 17.2, "interband_onset_eV": null, "reflectance_percent": {"450 nm": 54, "550 nm": 57, "633 nm": 59, "650 nm": 59}, "permittivity_at_633_nm": {"ε1": -0.8, "ε2": 23}, "interband_ε2": {"0.5 eV": 35, "0.75 eV": 41, "1 eV": 30, "1.25 eV": 32, "1.5 eV": 30, "2 eV": 23, "3 eV": 15, "5 eV": 8.7}, "plasmonic_quality_−ε1/ε2_at_633_nm": 0.03, "colour_CIELAB": {"L*": 80, "a*": 1, "b*": 2, "C*": 2}, "sunlight_absorbed_by_an_opaque_piece_percent": 41, "daylight_through_a_10_nm_film_percent": 21, "width_of_hyperbolic_range_eV": 0.0, "absorption_of_a_small_sphere_in_water_um2_per_um3": {"400 to 700 nm": 14, "700 to 1350 nm": 3.7}, "mean_interband_ε2_from_800_to_2500_nm": 33}, "structure": {"cell": {"a": 5.521, "c": 11.462}, "sites": [["Er", "6c", 0, 0, 0.3701], ["Rh", "9d", 0.5, 0, 0.5], ["Si", "3a", 0, 0, 0]], "relaxed_in": "r²SCAN", "starting_structure": "a calculated one from the Materials Project"}, "ground_state": {"method": "r²SCAN", "program": "our DFT code", "energy_above_hull_meV_per_atom": 10, "magnetic_order_without_4f_moments": "none"}, "notes_on_the_results": {"notes": ["The free electrons' plasma energy is 4.52 eV (3.5 across c and 6.0 along c). The plasmon is given for light polarised along c, where the crystal conducts best. That polarisation's ε₁ first rises through zero at 3.75 eV, but with an ε₂ of 9.5 that is too damped to count as a plasmon. The lowest zero that is sharp, or has little loss, is the plasmon at 17.20 eV.", "Up to 8 eV, the mean ε₂ of the transitions between bands has a local peak of 41 at 0.7 eV. For light polarised along c, the ε₂ of the transitions between bands is already over 1 at 0.3 eV, the lowest energy that is looked at, so no onset is given. A clear window, in which it stays under 1 just above the plasmon, is looked for only where the plasmon lies under 5 eV.", "At 633 nm, by axis, ε is 3.8 + 26i across c and −9.9 + 18i along c. Depending on the polarisation, it reflects 56% across c and 65% along c, a contrast of 9 points.", "The absorption of a small sphere of it in water has no strong, clear peak between 0.5 and 5 eV, but rises to 59 μm² per μm³ by 5 eV. The sphere's plasmon needs ε₁ near −3.5 and a small ε₂.", "From 0.66 eV to 2.48 eV, ε₁ is negative for one polarisation and positive for another, and that is the widest of several such stretches. But to count as hyperbolic it has to be larger in size than ε₂ in both, and no such range is 0.05 eV wide. Within that stretch it comes nearest at 1.04 eV, where ε is 16 + 23i across c and −30 + 44i along c."]}, "run_times": {"this_property": ["Our DFT code, r²SCAN single point with independent-particle optics (6 atoms, 676 k-points, 56 empty bands): 29 min on 4 vCPUs (AMD EPYC)."]}}